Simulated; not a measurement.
{"formula": "EuSe2", "space_group": "I4/mcm", "property": "relaxed structure and ground state", "method": {"name": "PBE", "program": "dft", "in_general": "The crystal is relaxed with density functional theory in a plane-wave PAW code, using PBE, a GGA functional, with spin. DFT starts from a learned potential's guess (PET-MAD or PET-OMat) where that lies near the starting structure, and from the starting structure too where the guess goes far. A few collinear magnetic orders are tried wherever a moment survives, and the relaxation keeps the starting symmetry unless such an order lowers it. All this is at 0 K, for perfectly ordered crystals, without zero-point energy, spin–orbit coupling, a Hubbard U or long-range dispersion forces.", "caveats": ["The ground state's runs didn't search the filling of the open d or f shell, so a state of lower energy, perhaps with a gap, may have been missed."]}, "caution": "Some of these results are doubtful; see the notes after them.", "values": {"volume_Å3_per_atom": 26.11, "density_g_per_cm3": 6.57, "formation_energy_eV_per_atom": -1.363, "band_gap_eV": 0.0, "magnetic_order": "ferromagnetic", "net_spin_moment_μB_per_formula_unit": 6.96, "largest_atomic_spin_moment_μB": 6.73}, "structure": {"cell": {"a": 6.372, "c": 7.717}, "sites": [["Eu", "4a", 0, 0, 0.25], ["Se", "8h", 0.1389, 0.6389, 0]], "relaxed_in": "PBE", "starting_structure": "a calculated one from the Alexandria database", "before_relaxation": {"space_group": "I4/mcm", "cell": {"a": 6.371, "c": 7.768}, "sites": [["Eu", "4a", 0, 0, 0.25], ["Se", "8h", 0.1379, 0.6379, 0]]}}, "notes_on_the_results": {"notes": ["Relaxed EuSe₂: space group I4/mcm, 6 atoms in the primitive cell, 26.11 Å³ per atom, 6.57 g/cm³", "Neighbours: Eu has 8 Se at 3.13 Å and 2 Eu at 3.86 Å [EuSe₈ square antiprism]. Se has 1 Se at 2.50 Å and 4 Eu at 3.13 Å.", "Formation energy: −1.363 eV per atom, from bcc Eu (space group Im-3m, antiferromagnetic in PBE) and trigonal Se (space group P3_121).", "Magnetism: undecided, since the lowest states are too close to rank with confidence. One has opposed spins and no net moment, and the results here are for another, which is ferromagnetic, with a net moment of 6.96 μB per formula unit (μ₀M = 1.035 T). The pairs that Se bridges at over 140° are Eu–Se–Eu at 5.93 Å (143°). The moments within atomic spheres, whose radii are about 0.4 of each atom's shortest bond and so grow with it, are Eu 6.73 μB.", "This is the lowest state found from seven collinear starts. On the structure relaxed from parallel spins, rougher runs with fewer k-points give the states these energies in meV per Eu, by the share of Eu–Eu pairs that are opposed: parallel, 0; none at 3.86 Å, half at 4.51 Å and half at 5.93 Å, +0.8; none at 3.86 Å, all at 4.51 Å and all at 5.93 Å, +2.4; all at 3.86 Å, half at 4.51 Å and half at 5.93 Å, +2.7. With the full k-points, and relaxed only where that promised a gain, the best other state lies 0.7 meV per Eu higher. The list leaves out further states, from +3.3 up.", "Band gap (PBE): none, as the valence and conduction bands overlap, by at least 0.40 eV. The density of states at the Fermi level, averaged over about 0.1 eV, is 0.39 per eV per atom. Its spin polarisation is 48%, in favour of the majority spin. It isn't a half-metal: the minority spin has a gap of 0.55 eV, but the Fermi level lies 0.12 eV above it. But PBE puts europium's filled 4f states too high, which often closes a gap, and makes what is said of the two spins unreliable. The electrons here nearly fill whole bands, so the real crystal may well be a semiconductor."], "on_the_method": {"caveats": ["The density of states at the Fermi level, averaged over about 0.1 eV, is 0.39 per eV per atom. Its spin polarisation is 48%, in favour of the majority spin. It isn't a half-metal: the minority spin has a gap of 0.55 eV, but the Fermi level lies 0.12 eV above it. But PBE puts europium's filled 4f states too high, which often closes a gap, and makes what is said of the two spins unreliable."]}}, "run_times": {"this_calculation": ["The learned potential PET-OMat, first guess at the structure, which DFT may not use (6 atoms): 10 s on 4 vCPUs (AMD EPYC).", "PBE single point, 9 runs (spin-polarised): from 5 s (6 atoms, 75 k-points) to 17 s (6 atoms, 192 k-points, light settings) on 4 vCPUs, summing to 97 s.", "PBE single point, 3 runs (12 atoms, spin-polarised): from 12 s (108 k-points, light settings) to 38 s (288 k-points) on 16 vCPUs, summing to 62 s.", "PBE relaxation (6 atoms, 7×7×7 k-mesh, spin-polarised, 5 steps): 16 s on 4 vCPUs (AMD EPYC).", "PBE single point with band energies, 3 runs (6 atoms, 576 k-points, spin-polarised): from 12 s (bands at 17 k-points) to 21 s (bands at 145 k-points) on 4 vCPUs (AMD EPYC), summing to 45 s.", "Together these used 28 vCPU-minutes."]}}